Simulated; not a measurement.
{"formula": "LaMoN3", "space_group": "P4mm", "property": "relaxed structure and formation energy", "method": {"name": "r²SCAN", "program": "dft", "known_error": "On compounds other than oxides and halides in our tests, it missed measured formation enthalpies by 0.06 eV per atom and volumes by 1.6% on average. Its competing phases and elements may have used any of our builds. Put on one zero, their energies agreed within 0.13 meV per atom in nine of ten, but about one magnetic run in fifty ended in another state."}, "notes": ["A learned potential took the relaxation's first steps, and DFT finished it. No distortion of lower symmetry was looked for, except any that an order of spins or orbitals brings, so the crystal may be unstable against one.", "The hull is built from a list of measured and predicted phases of these elements, in the same method. Most of those were relaxed by a learned potential and then loosely by DFT, which in a few left the potential's cell as it was.", "In our tests the cohesive energies of 22 transition metals missed by 0.4 eV per atom on average, and a compound carries its elements' errors in proportion.", "The states at the Fermi level are averaged over about 0.1 eV.", "A label such as N1 counts that element's sites, in the structure's order.", "The formation energy is relative to double hcp La, bcc Mo and N₂ molecules.", "The relaxed crystal is itself among the listed phases, one from the Materials Project."], "structure": {"cell": {"a": 3.88, "c": 4.55}, "sites": [["La", "1a", 0, 0, 0], ["Mo", "1b", 0.5, 0.5, 0.4558], ["N", "1b", 0.5, 0.5, 0.8427], ["N", "2c", 0.5, 0, 0.3453]], "relaxed_in": "r²SCAN", "before_relaxation": {"source": "a calculated one from the Materials Project", "space_group": "P4mm", "cell": {"a": 3.898, "c": 4.66}, "sites": [["La", "1a", 0, 0, 0], ["Mo", "1b", 0.5, 0.5, 0.4431], ["N", "1b", 0.5, 0.5, 0.8258], ["N", "2c", 0.5, 0, 0.3265]]}}, "values": {"formation_energy_eV_per_atom": -1.081, "energy_above_hull_meV_per_atom": 20, "cohesive_energy_eV_per_atom": 5.87, "band_gap_eV": 0.0, "states_at_fermi_level_per_eV_per_atom": 0.1, "unenhanced_sommerfeld_coefficient_mJ_per_K2_per_mol_of_atoms": 0.23, "density_g_per_cm3": 6.71, "volume_Å3_per_atom": 13.7, "magnetic_order": "none", "dimensions_of_bonding": 3, "is_polar": true, "nearest_neighbours_Å": {"Mo–N": 1.76, "La–N": 2.5}, "neighbours": {"La": "8 N (4 at 2.50 and 4 at 2.84 Å), 8 Mo (4 at 3.44 and 4 at 3.70 Å) and 4 La at 3.88 Å [4 more N at 3.55 Å]", "Mo": "5 N (1 at 1.76 and 4 at 2.00 Å) and 8 La (4 at 3.44 and 4 at 3.70 Å)", "N1": "1 Mo at 1.76 Å and 4 La at 2.84 Å", "N2": "2 Mo at 2.00 Å (151° apart) and 2 La at 2.50 Å"}, "shortest_distances_of_other_pairs_Å": {"Mo–Mo": 3.88}, "lowest_mixture_of_other_formulas": [{"formula": "La2MoN4", "space_group": "P2_1/c", "share_of_atoms": 0.7, "formation_energy_eV_per_atom": -1.37, "structure_is_by_analogy": true}, {"formula": "Mo5N6", "space_group": "P6_3/mcm", "share_of_atoms": 0.22, "formation_energy_eV_per_atom": -0.595, "structure_is_by_analogy": true}, {"formula": "N2", "space_group": "Pa-3", "share_of_atoms": 0.08, "formation_energy_eV_per_atom": -0.016, "structure_is_from": "the Materials Project"}], "energy_above_that_mixture_meV_per_atom": 11}, "notes_on_the_results": {"notes": ["Through its 8 N, La shares faces with 4 La, edges with 4 Mo, and corners with 4 La and 4 Mo. Through its 5 N, Mo shares edges with 4 La, and corners with 4 La and 4 Mo (Mo–N–Mo 151°).", "The crystal lies 20 meV per atom above another structure of this formula, one from the Materials Project in space group C2/c. That structure has a formation energy of −1.101 eV per atom and 16.3 Å³ per atom, and is listed with 20 atoms in its primitive cell. On its own mesh of k-points, that structure's gap is 2.4 eV in r²SCAN.", "No lower state came from starting with parallel spins.", "It has no gap, as the valence and conduction bands overlap, by at least 0.58 eV."]}, "run_times": {"relaxation_and_ground_state": ["The learned potential PET-MAD, first guess at the structure, which DFT may not use (5 atoms): 13 s on 4 vCPUs (Intel Xeon).", "r²SCAN single point, 5 runs (5 atoms): from 6 s (150 k-points, spin-polarised) to 11 s (1,296 k-points) on 4 vCPUs (AMD EPYC), summing to 42 s.", "r²SCAN relaxation (5 atoms, 588 k-points, 7 steps): 15 s on 4 vCPUs (AMD EPYC).", "r²SCAN single point with band energies, 2 runs (5 atoms, 588 k-points): 7 s (bands at 6 k-points) and 10 s (bands at 273 k-points) on 4 vCPUs (AMD EPYC).", "r²SCAN single point with band energies (5 atoms, 588 k-points, bands at 898 k-points): 11 s on 16 vCPUs (AMD EPYC).", "Together these used 8.7 vCPU-minutes."]}}